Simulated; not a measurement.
{"material": "amorphous SiO₂/largely crystalline HfO₂ with an oxide layer of 75% Al and 25% Zr", "family": "dipole layers between amorphous silica and largely crystalline hafnia", "design": {"dopant": "Al", "codopant": "Zr", "share": 25}, "added_cations_1e14_per_cm2": {"Al": 5.44, "Zr": 1.81}, "method": "Learned potentials made this structure. NEP89 quenched the two films, and PET-MAD relaxed them, and then, with every mass set to 25 u, melted the middle of the stack at 5000 K, held it at 3200 K for 4.5 ps, cooled it to 1400 K in 9 ps and then to 100 K, and relaxed it. r²SCAN at 500 eV (PAW, Γ point, dipole correction) then relaxed it for up to 12 steps, towards 0.12 eV/Å. Atoms tagged 0 stayed where the potentials put them, and those tagged 2 moved as one body. The undoped stacks' and crystalline oxides' values were calculated beforehand in the DFT code, with the same PAW files. A threshold shift is the vacuum step of a blank, which is the same stack with a layer of HfO₂, less this stack's.", "check_against_measurements": "This method missed its check: for six elements, differences between mean shifts were 0.32 V off, where 0.25 was allowed and predicting no change gives 0.44. That supports a large change's direction, and not its size. The other quantities are unchecked. Measured with Al alone, in other stacks: +40 mV for each 10¹⁴/cm² (Suarez-Segovia et al., IEEE Electron Device Letters), and +0.12 V for 0.56 nm of its oxide (Zheng et al., IEEE Transactions on Electron Devices, 2022). No measured shift was compared for Zr.", "limits": "There is no silicon channel, gate metal or fixed charge, and the layer was put at the interface by hand. The potentials have no explicit long-range electrostatics. PET-MAD's energies favour large dipoles more than r²SCAN's do, so it probably exaggerates differences between layers. The slab's free faces can set its gap. The melt's height is fixed by an assumed volume for each oxide, which the added thickness mostly repeats.", "note": "This is one small glass. Its step scatters from glass to glass by 0.6 to 1.2 V, depending on the layer, so only the mean of many is a prediction. A state's shares are as the DFT code divides it among the atoms, and another division would give other shares.", "zero_of_the_shifts": "The blank only adds HfO₂ to HfO₂, which should shift nothing, yet its vacuum step lies 0.26 ± 0.05 V from that of the stack with no layer, for an unknown cause. So the zero of these shifts is unsure by about that much, and those from the blank were mostly more negative than the measured ones.", "threshold_shift_of_all_cells_V": {"mean": 0.137, "standard_error": 0.077, "cells": 126, "mean_from_the_stack_with_no_layer": 0.397}, "r2SCAN": {"vacuum_step_hafnia_less_silica_eV": -1.321, "slab_gap_eV": 3.995, "highest_filled_state_shares": {"O": 0.96, "Si": 0.0, "Hf": 0.04, "Zr": 0.0, "Al": 0.0}, "lowest_empty_state_shares": {"O": 0.36, "Si": 0.01, "Hf": 0.19, "Zr": 0.43, "Al": 0.02}, "threshold_shift_V": -0.048, "largest_force_left_eV_per_angstrom": 0.091, "dopants": {"Al": {"effective_coordination_number": 4.09, "oxygen_bond_angstrom": 1.795, "share_of_its_oxygens_on_Si": 0.48, "share_of_its_oxygens_on_Hf": 0.64}, "Zr": {"effective_coordination_number": 5.7, "oxygen_bond_angstrom": 2.126, "share_of_its_oxygens_on_Si": 0.18, "share_of_its_oxygens_on_Hf": 0.91}}, "Si_O_Si_bridges": 40, "oxygens_on_one_Si": 16, "O_O_bonds": 0}, "structure_from_the_learned_potentials": {"cell_angstrom": [10.5, 10.5, 29.0], "elements": "O O Si O O O O Si Si O O Si O O O Si O O Si Si Si O O Si O O O Si O O Si Si O O O O O Si Si O O O Si Si O O Si O O Si O O O O O O O O O Si O Si Si O O O O Si Si O O Si Hf O O O Hf Hf O O O Hf O Hf O Hf Hf O O Hf Hf O O O O Hf O O O O Hf Hf O Hf Hf O O O O O O O O O Hf Hf Hf Hf O O O O O Hf O O Hf O O O O Hf O O O Hf Hf O O O Hf O O O O O O Zr O O Al Al O O O Al Al Zr O Al O Al O O O", "tags": "100010111010110001101101111100110011101101010001000101011110010100001000112212121111212222222122211212122112112211121222122111111112122211221221111111111111111111111", "positions_angstrom": [[9.851, 3.251, 9.604], [0.514, 7.755, 8.24], [7.578, 5.099, 6.279], [5.448, 2.96, 7.633], [9.962, 9.766, 15.168], [6.96, 9.418, 6.061], [8.953, 7.744, 12.805], [9.205, 4.477, 10.443], [2.658, 0.511, 9.73], [1.35, 4.02, 5.694], [1.305, 7.875, 14.565], [0.034, 3.964, 6.679], [1.282, 1.388, 9.87], [4.182, 10.032, 13.993], [3.249, 5.728, 5.924], [6.077, 6.374, 8.532], [7.47, 6.648, 5.705], [9.722, 5.919, 9.875], [10.219, 1.726, 10.042], [3.808, 7.034, 6.689], [6.187, 3.271, 10.77], [7.58, 4.112, 10.507], [5.039, 7.69, 5.86], [2.344, 2.768, 14.052], [9.83, 4.351, 11.955], [7.825, 9.993, 10.873], [6.356, 1.653, 10.67], [7.026, 3.916, 13.63], [6.71, 7.757, 7.965], [0.316, 5.029, 7.87], [6.593, 0.121, 10.016], [1.02, 9.507, 14.854], [4.504, 6.445, 8.062], [2.979, 3.756, 7.765], [7.342, 9.753, 13.88], [2.961, 2.033, 15.426], [7.411, 5.466, 13.363], [4.164, 3.02, 8.59], [9.87, 2.952, 12.801], [1.977, 9.755, 16.163], [4.05, 3.232, 5.442], [1.952, 6.135, 9.678], [5.555, 2.891, 6.026], [8.325, 6.65, 13.981], [9.461, 0.794, 8.873], [3.743, 1.508, 8.998], [9.966, 0.881, 7.343], [5.444, 9.445, 10.153], [0.534, 10.145, 7.03], [2.902, 4.169, 6.174], [2.411, 9.718, 8.77], [6.024, 6.68, 10.134], [6.595, 4.036, 5.514], [5.831, 3.759, 12.387], [0.008, 2.388, 7.066], [6.133, 8.152, 12.278], [3.723, 7.65, 11.054], [3.347, 5.169, 11.705], [1.34, 6.885, 12.076], [0.559, 6.25, 8.881], [9.084, 4.483, 6.113], [5.288, 7.985, 10.853], [1.488, 8.949, 7.684], [4.895, 3.735, 9.899], [8.576, 0.774, 6.533], [6.12, 1.372, 5.851], [6.996, 5.216, 7.814], [7.029, 0.372, 6.787], [2.585, 6.462, 11.148], [2.605, 8.134, 6.798], [6.599, 0.377, 8.412], [6.583, 7.89, 6.341], [4.404, 3.54, 16.166], [2.701, 9.321, 19.9], [6.409, 5.52, 23.55], [1.49, 0.272, 21.744], [4.147, 3.842, 19.481], [2.601, 9.019, 22.026], [8.001, 3.832, 17.964], [9.267, 3.77, 21.546], [5.163, 5.653, 19.389], [1.544, 5.277, 18.101], [8.141, 0.488, 17.536], [9.382, 3.938, 19.422], [3.967, 2.022, 23.515], [8.111, 9.518, 15.901], [0.015, 0.268, 23.131], [4.02, 0.272, 21.55], [9.216, 2.021, 23.506], [2.604, 2.022, 22.035], [7.851, 5.519, 22.022], [9.214, 5.524, 23.502], [6.411, 9.015, 23.551], [2.878, 2.042, 19.952], [1.158, 2.02, 23.558], [5.266, 0.266, 23.135], [4.018, 3.769, 21.551], [0.602, 3.36, 18.601], [9.879, 1.734, 11.676], [6.736, 3.767, 21.743], [4.86, 7.236, 18.019], [5.264, 7.267, 23.129], [5.081, 9.102, 18.67], [5.265, 3.768, 23.136], [7.853, 2.019, 22.028], [7.954, 5.491, 19.873], [2.98, 3.41, 17.787], [1.487, 3.77, 21.745], [2.448, 7.291, 17.784], [1.581, 5.36, 16.154], [9.265, 7.268, 21.539], [6.737, 0.268, 21.741], [3.253, 4.192, 14.307], [3.012, 2.028, 12.824], [2.924, 6.655, 15.521], [0.012, 3.77, 23.134], [6.874, 2.072, 18.018], [2.601, 5.521, 22.029], [1.157, 5.522, 23.552], [9.269, 0.273, 21.544], [9.755, 6.089, 14.41], [4.015, 7.267, 21.545], [6.41, 2.016, 23.555], [4.275, 0.176, 19.534], [8.399, 1.994, 19.746], [7.994, 9.083, 19.87], [9.28, 0.093, 19.315], [3.114, 0.553, 17.902], [2.647, 5.158, 19.809], [8.83, 8.262, 17.215], [0.605, 0.68, 18.575], [0.012, 7.269, 23.126], [4.276, 5.601, 16.648], [1.484, 7.27, 21.734], [3.967, 9.017, 23.501], [7.851, 9.018, 22.021], [5.575, 8.466, 14.347], [4.244, 8.177, 16.072], [6.735, 7.269, 21.733], [1.159, 9.016, 23.551], [8.78, 7.421, 18.97], [9.216, 9.02, 23.496], [3.966, 5.522, 23.506], [10.431, 8.773, 19.172], [5.566, 1.776, 19.47], [0.698, 2.95, 13.799], [4.405, 6.581, 13.964], [1.641, 9.237, 18.256], [3.129, 10.463, 11.139], [6.028, 9.753, 15.964], [6.729, 5.14, 18.551], [2.984, 0.276, 12.805], [1.484, 10.324, 13.572], [10.224, 5.82, 18.777], [6.036, 3.787, 14.888], [4.318, 4.995, 13.086], [1.858, 2.004, 18.472], [4.114, 0.086, 16.036], [8.359, 2.959, 13.551], [7.77, 9.074, 12.338], [6.835, 6.783, 17.893], [0.231, 7.09, 13.341], [5.624, 3.805, 17.898], [5.347, 1.685, 16.606], [7.363, 7.49, 14.985]]}, "structure_after_r2SCAN": {"cell_angstrom": [10.5, 10.5, 29.0], "elements": "O O Si O O O O Si Si O O Si O O O Si O O Si Si Si O O Si O O O Si O O Si Si O O O O O Si Si O O O Si Si O O Si O O Si O O O O O O O O O Si O Si Si O O O O Si Si O O Si Hf O O O Hf Hf O O O Hf O Hf O Hf Hf O O Hf Hf O O O O Hf O O O O Hf Hf O Hf Hf O O O O O O O O O Hf Hf Hf Hf O O O O O Hf O O Hf O O O O Hf O O O Hf Hf O O O Hf O O O O O O Zr O O Al Al O O O Al Al Zr O Al O Al O O O", "tags": "100010111010110001101101111100110011101101010001000101011110010100001000112212121111212222222122211212122112112211121222122111111112122211221221111111111111111111111", "positions_angstrom": [[9.875, 3.251, 9.589], [0.514, 7.755, 8.24], [7.578, 5.099, 6.279], [5.448, 2.96, 7.633], [9.845, 9.755, 15.046], [6.96, 9.418, 6.061], [8.879, 7.688, 12.734], [9.189, 4.463, 10.413], [2.66, 0.51, 9.72], [1.35, 4.02, 5.694], [1.16, 7.842, 14.451], [0.034, 3.964, 6.679], [1.28, 1.374, 9.886], [4.09, 9.994, 13.909], [3.249, 5.728, 5.924], [6.077, 6.374, 8.532], [7.47, 6.648, 5.705], [9.714, 5.912, 9.863], [10.218, 1.722, 10.032], [3.808, 7.034, 6.689], [6.178, 3.236, 10.737], [7.571, 4.072, 10.465], [5.039, 7.69, 5.86], [2.246, 2.718, 13.956], [9.78, 4.341, 11.937], [7.801, 9.959, 10.839], [6.326, 1.618, 10.662], [6.949, 3.883, 13.585], [6.71, 7.757, 7.965], [0.316, 5.029, 7.87], [6.568, 0.092, 10.0], [0.893, 9.472, 14.723], [4.504, 6.445, 8.062], [2.979, 3.756, 7.765], [7.25, 9.73, 13.806], [2.834, 1.969, 15.317], [7.319, 5.43, 13.292], [4.164, 3.02, 8.59], [9.791, 2.933, 12.767], [1.844, 9.703, 16.031], [4.05, 3.232, 5.442], [1.963, 6.119, 9.635], [5.555, 2.891, 6.026], [8.238, 6.603, 13.916], [9.461, 0.794, 8.873], [3.743, 1.508, 8.998], [9.966, 0.881, 7.343], [5.423, 9.406, 10.103], [0.534, 10.145, 7.03], [2.902, 4.169, 6.174], [2.411, 9.718, 8.77], [6.014, 6.651, 10.13], [6.595, 4.036, 5.514], [5.786, 3.714, 12.334], [0.008, 2.388, 7.066], [6.083, 8.12, 12.232], [3.692, 7.612, 11.03], [3.326, 5.106, 11.634], [1.307, 6.793, 12.037], [0.559, 6.25, 8.881], [9.084, 4.483, 6.113], [5.25, 7.956, 10.813], [1.488, 8.949, 7.684], [4.894, 3.734, 9.884], [8.576, 0.774, 6.533], [6.12, 1.372, 5.851], [6.996, 5.216, 7.814], [7.029, 0.372, 6.787], [2.57, 6.413, 11.115], [2.605, 8.134, 6.798], [6.599, 0.377, 8.412], [6.583, 7.89, 6.341], [4.256, 3.481, 16.048], [2.515, 9.269, 19.725], [6.195, 5.473, 23.375], [1.276, 0.225, 21.569], [3.958, 3.806, 19.324], [2.387, 8.972, 21.851], [7.832, 3.795, 17.782], [9.053, 3.724, 21.37], [4.989, 5.604, 19.235], [1.355, 5.224, 17.928], [7.984, 0.452, 17.389], [9.197, 3.891, 19.245], [3.753, 1.975, 23.339], [7.997, 9.491, 15.8], [-0.199, 0.222, 22.956], [3.806, 0.226, 21.375], [9.002, 1.975, 23.33], [2.39, 1.975, 21.86], [7.637, 5.472, 21.847], [9.0, 5.478, 23.326], [6.197, 8.968, 23.375], [2.665, 1.998, 19.784], [0.944, 1.973, 23.383], [5.052, 0.22, 22.96], [3.804, 3.722, 21.376], [0.417, 3.306, 18.425], [9.813, 1.722, 11.643], [6.523, 3.721, 21.568], [4.691, 7.199, 17.888], [5.05, 7.22, 22.953], [4.877, 9.11, 18.465], [5.051, 3.721, 22.961], [7.639, 1.972, 21.853], [7.761, 5.435, 19.703], [2.81, 3.362, 17.631], [1.274, 3.723, 21.57], [2.259, 7.238, 17.596], [1.448, 5.295, 15.979], [9.051, 7.222, 21.364], [6.523, 0.222, 21.566], [3.174, 4.126, 14.201], [2.899, 1.988, 12.718], [2.774, 6.623, 15.4], [-0.202, 3.723, 22.958], [6.714, 2.034, 17.88], [2.387, 5.475, 21.853], [0.943, 5.476, 23.377], [9.055, 0.227, 21.368], [9.661, 6.026, 14.334], [3.801, 7.22, 21.369], [6.196, 1.969, 23.379], [4.076, 0.159, 19.377], [8.2, 1.953, 19.58], [7.796, 9.039, 19.697], [9.094, 0.039, 19.159], [2.923, 0.539, 17.752], [2.456, 5.125, 19.634], [8.73, 8.22, 17.09], [0.414, 0.628, 18.397], [-0.202, 7.222, 22.95], [4.12, 5.564, 16.527], [1.27, 7.223, 21.558], [3.754, 8.971, 23.325], [7.637, 8.972, 21.845], [5.474, 8.414, 14.262], [4.105, 8.144, 15.952], [6.521, 7.222, 21.558], [0.945, 8.97, 23.375], [8.608, 7.368, 18.835], [9.002, 8.974, 23.321], [3.752, 5.476, 23.331], [10.257, 8.734, 19.067], [5.377, 1.741, 19.319], [0.605, 2.91, 13.763], [4.315, 6.531, 13.878], [1.437, 9.191, 18.103], [3.153, 10.416, 11.098], [5.919, 9.681, 15.874], [6.549, 5.105, 18.375], [2.906, 0.238, 12.741], [1.382, 10.274, 13.44], [10.042, 5.761, 18.611], [5.935, 3.763, 14.82], [4.274, 4.939, 13.027], [1.673, 1.95, 18.285], [4.001, -0.007, 15.953], [8.286, 2.938, 13.515], [7.711, 9.036, 12.292], [6.661, 6.766, 17.751], [0.125, 7.011, 13.238], [5.459, 3.757, 17.764], [5.201, 1.62, 16.477], [7.268, 7.452, 14.893]]}, "run_times": ["melt and quench of 2 cells with the learned potential PET-MAD, 64 runs (165 atoms): 2,112 to 6,407 s each on 4 vCPUs (AMD EPYC, Intel Xeon).", "r²SCAN relaxation, 128 runs (165 atoms): 99 to 1,020 s each on 16 vCPUs (AMD EPYC, Intel Xeon).", "HSE06 single point, 3 runs (165 atoms): 383 to 416 s each on 16 vCPUs (AMD EPYC)."]}